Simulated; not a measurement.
{"title": "The residual resistivity of amorphous Ir60Ta15N25", "composition, at.%": {"Ir": 60.0, "Ta": 15.0, "N": 25.0}, "series": ["The residual resistivity of amorphous Ir–Ta–N with Ir:Ta about 4:1", "The residual resistivity of amorphous Ir–Ta–N with about 25 at.% N"], "method": "The Kubo–Greenwood formula, summed by our own script on the levels and velocities of plane-wave PAW DFT in VASP 6.6.1, in r²SCAN, PBEsol and LDA, all on structures that PBEsol relaxed at 520 eV on 2×2×2 k-points. Each method has one self-consistent run on each cell, on 8 other inequivalent k-points, at 400 eV, with a Gaussian smearing of 0.1 eV and the PBE PAW datasets N, Ta and Ir. The runs have no spin, and no moments were tried. A periodic cell conducts perfectly by itself, so each one's conductivity, as a mean over directions, was summed with an added scattering rate η of 0.1 to 0.5 eV (a Lorentzian's half width), and fitted to 1/(ρ + aη) + cη. The result is the cells' mean ρ, and the extrapolation is our own. The atoms are at rest, so it leaves out phonons, as well as grain boundaries, surfaces, spin–orbit coupling and localisation beyond the cell.", "structures found by": "Three glasses of 140 atoms in a cube were quenched on the learned potential PET-MAD-XS, which has no spin, with every mass set to 40 u. Each random packing was held at 4200 K for 4 ps, cooled to 1260 K at a fixed volume, in 20 ps, and then further at zero pressure. The learned potential PET-MAD relaxed its atoms, and PBEsol then relaxed those and its volume. That is a far faster quench than any real one, and a deposited film may be less dense, differently ordered, partly crystalline or of several phases.", "our tests": "We haven't tested the size of the glass's cell, or the speed of its quench.", "lab check": "This method missed its lab check on glasses. r²SCAN (or PBEsol, for one with moments) was off by a factor of 1.5 on average, where our limit for passing is 1.35, against the measured resistivities of 14 amorphous alloys of transition metals with Si, Al or N. It was too low for 12 of them, and sevenfold too low for the richest in Si. It also put two of Ti with Si in the wrong order, among three pairs that differ only in composition. All were of two elements, only one had N, and none had Cu, Ru, Rh, Ir, B, C, O or two transition metals.", "doubts": ["Some of these results are doubtful; see the notes after them."], "results": {"r²SCAN": {"the residual resistivity, in µΩ·cm": 183, "the same from each cell alone, µΩ·cm": [181, 190, 177], "the same from η of 0.2 to 0.6 eV, µΩ·cm": 179, "states at the Fermi level, per eV and atom": 0.62}, "PBEsol": {"the residual resistivity, in µΩ·cm": 173, "the same from each cell alone, µΩ·cm": [172, 178, 169], "the same from η of 0.2 to 0.6 eV, µΩ·cm": 170, "states at the Fermi level, per eV and atom": 0.67}, "LDA": {"the residual resistivity, in µΩ·cm": 171, "the same from each cell alone, µΩ·cm": [170, 176, 167], "the same from η of 0.2 to 0.6 eV, µΩ·cm": 168, "states at the Fermi level, per eV and atom": 0.67}}, "the methods' range, as % of their mean": 7, "each element's rough share of the states at the Fermi level within the atoms' spheres, in r²SCAN, %": {"Ir": 87, "Ta": 8, "N": 5}, "the relaxed cells, in PBEsol": {"density, g/cm³": 17.4, "shortest and typical distance from an atom of the first element to the nearest of the second, Å": {"Ta–Ta": [2.98, 3.22], "Ta–N": [1.86, 2.02], "Ta–Ir": [2.53, 2.67], "N–N": [2.47, 2.65], "N–Ir": [1.85, 2.01], "Ir–Ir": [2.43, 2.58]}}, "the first cell": {"vectors, Å": [[12.526, 0.0, 0.0], [0.0, 12.526, 0.0], [0.0, 0.0, 12.526]], "atoms, Å": [["N", 5.53, 2.73, 10.47], ["N", 6.4, 12.21, 11.68], ["N", 11.51, 6.33, 2.93], ["N", 3.01, 0.11, 7.15], ["N", 5.28, 1.79, 7.67], ["N", 11.98, 0.29, 8.27], ["N", 6.29, 3.83, 5.63], ["N", 1.98, 11.87, 9.81], ["N", 9.94, 0.53, 12.33], ["N", 8.41, 4.59, 10.44], ["N", 8.61, 3.76, 6.96], ["N", 9.11, 12.05, 9.86], ["N", 0.09, 12.48, 0.57], ["N", 1.86, 1.75, 11.55], ["N", 0.94, 2.28, 8.9], ["N", 7.14, 9.78, 11.63], ["N", 9.14, 1.35, 8.15], ["N", 1.02, 4.9, 2.21], ["N", 1.71, 5.21, 4.91], ["N", 4.21, 8.86, 11.81], ["N", 10.25, 3.32, 9.15], ["N", 11.9, 11.59, 10.57], ["N", 7.97, 1.97, 11.02], ["N", 11.96, 9.81, 8.79], ["N", 3.63, 11.3, 12.08], ["N", 1.46, 2.56, 2.92], ["N", 9.8, 9.98, 11.72], ["N", 4.24, 7.87, 9.01], ["N", 4.32, 6.03, 3.52], ["N", 5.06, 10.9, 9.3], ["N", 3.35, 10.04, 6.63], ["N", 11.58, 1.86, 10.84], ["N", 2.17, 9.49, 8.89], ["N", 7.76, 8.57, 9.23], ["N", 12.05, 2.65, 0.84], ["Ta", 10.76, 11.42, 8.81], ["Ta", 3.23, 11.07, 8.48], ["Ta", 12.0, 3.49, 9.84], ["Ta", 0.9, 6.46, 3.53], ["Ta", 4.65, 7.12, 10.85], ["Ta", 8.4, 11.43, 11.67], ["Ta", 9.08, 1.9, 6.25], ["Ta", 4.14, 11.6, 5.58], ["Ta", 6.8, 7.36, 7.92], ["Ta", 9.66, 1.57, 10.18], ["Ta", 0.52, 0.7, 10.08], ["Ta", 5.87, 6.35, 2.27], ["Ta", 11.1, 6.63, 0.91], ["Ta", 11.96, 3.53, 2.67], ["Ta", 1.21, 1.57, 0.99], ["Ta", 2.21, 7.52, 8.64], ["Ta", 0.92, 10.21, 10.27], ["Ta", 6.3, 1.65, 12.0], ["Ta", 5.28, 10.53, 11.18], ["Ta", 9.2, 4.9, 8.57], ["Ta", 2.13, 3.22, 4.78], ["Ir", 7.23, 5.02, 4.36], ["Ir", 3.34, 7.82, 3.64], ["Ir", 3.7, 12.3, 1.12], ["Ir", 11.11, 4.19, 0.02], ["Ir", 5.93, 10.78, 7.52], ["Ir", 9.74, 4.74, 5.59], ["Ir", 4.93, 1.62, 2.31], ["Ir", 11.18, 0.99, 3.56], ["Ir", 3.36, 2.07, 7.37], ["Ir", 3.28, 10.68, 3.25], ["Ir", 2.47, 0.7, 3.23], ["Ir", 2.04, 7.58, 1.3], ["Ir", 7.66, 11.24, 5.57], ["Ir", 4.33, 1.72, 4.87], ["Ir", 5.19, 3.41, 8.72], ["Ir", 6.01, 12.3, 3.84], ["Ir", 1.27, 11.4, 1.57], ["Ir", 6.36, 11.98, 1.28], ["Ir", 6.44, 9.05, 5.57], ["Ir", 9.57, 6.02, 3.22], ["Ir", 7.18, 7.92, 11.06], ["Ir", 10.61, 6.59, 7.09], ["Ir", 2.56, 4.48, 7.92], ["Ir", 1.79, 0.69, 5.73], ["Ir", 12.33, 5.17, 5.67], ["Ir", 11.18, 11.4, 12.41], ["Ir", 10.69, 8.27, 11.4], ["Ir", 0.64, 3.03, 7.09], ["Ir", 9.42, 7.57, 9.18], ["Ir", 9.48, 9.06, 4.96], ["Ir", 5.56, 9.69, 3.24], ["Ir", 2.8, 6.49, 6.03], ["Ir", 4.54, 4.32, 11.14], ["Ir", 2.25, 5.44, 10.37], ["Ir", 1.31, 7.67, 11.32], ["Ir", 8.65, 0.49, 3.95], ["Ir", 8.44, 7.15, 1.08], ["Ir", 4.48, 8.42, 1.27], ["Ir", 4.56, 5.99, 8.33], ["Ir", 0.42, 7.62, 6.57], ["Ir", 9.16, 12.26, 1.49], ["Ir", 8.5, 3.56, 12.13], ["Ir", 11.92, 0.6, 6.34], ["Ir", 12.47, 9.13, 0.7], ["Ir", 6.19, 0.67, 6.5], ["Ir", 10.15, 11.39, 6.03], ["Ir", 10.16, 2.07, 1.21], ["Ir", 5.4, 3.81, 1.06], ["Ir", 8.3, 9.5, 7.45], ["Ir", 9.3, 6.08, 11.42], ["Ir", 11.99, 5.91, 10.8], ["Ir", 2.65, 3.87, 1.72], ["Ir", 7.88, 4.64, 1.88], ["Ir", 3.88, 5.96, 0.54], ["Ir", 0.46, 11.81, 4.05], ["Ir", 1.14, 9.26, 3.1], ["Ir", 12.06, 9.65, 5.12], ["Ir", 4.39, 4.32, 6.09], ["Ir", 7.53, 7.84, 3.54], ["Ir", 2.57, 2.84, 10.01], ["Ir", 2.13, 9.11, 5.49], ["Ir", 6.69, 5.43, 9.76], ["Ir", 10.56, 10.91, 3.33], ["Ir", 2.42, 9.78, 12.38], ["Ir", 9.75, 9.57, 1.2], ["Ir", 1.04, 5.46, 0.26], ["Ir", 11.14, 8.35, 3.03], ["Ir", 11.44, 2.82, 5.25], ["Ir", 3.61, 2.19, 12.44], ["Ir", 6.66, 5.69, 12.36], ["Ir", 8.27, 6.95, 5.91], ["Ir", 9.35, 3.14, 3.51], ["Ir", 8.25, 12.16, 7.91], ["Ir", 6.92, 9.25, 1.02], ["Ir", 5.34, 6.72, 5.1], ["Ir", 7.96, 10.55, 3.07], ["Ir", 4.53, 4.01, 3.51], ["Ir", 7.55, 1.99, 1.9], ["Ir", 6.9, 4.74, 7.28], ["Ir", 4.46, 8.36, 7.08], ["Ir", 6.86, 2.3, 4.52], ["Ir", 10.86, 9.17, 7.26], ["Ir", 12.09, 7.88, 9.19], ["Ir", 0.28, 5.52, 8.29]]}, "notes_on_the_results": {"doubts": ["Its elements have begun to part, on the scale of the whole cell, so the value may depend on the cell's size."]}, "run_times": ["melting and quenching, on the learned potential PET-MAD-XS, 3 runs (140 atoms): 877 to 1,623 s each on 4 vCPUs (AMD EPYC, Intel Xeon).", "relaxations with the learned potential PET-MAD, and not DFT, 3 runs (140 atoms): 28 to 35 s each on 4 vCPUs (Intel Xeon).", "PBEsol relaxation, in VASP, 7 runs (140 atoms): 635 to 3,647 s each on 32 vCPUs (AMD EPYC, Intel Xeon).", "r²SCAN single point with optical matrix elements, in VASP, 3 runs (140 atoms): 1,696 to 3,014 s each on 32 vCPUs (AMD EPYC, Intel Xeon).", "PBEsol single point with optical matrix elements, in VASP, 3 runs (140 atoms): 1,600 to 2,648 s each on 32 vCPUs (AMD EPYC).", "LDA single point with optical matrix elements, in VASP, 3 runs (140 atoms): 1,394 to 2,425 s each on 32 vCPUs (AMD EPYC, Intel Xeon)."]}